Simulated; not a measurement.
{"material": "amorphous SiO₂/largely crystalline HfO₂ with an oxide layer of 50% In and 50% Ti", "family": "dipole layers between amorphous silica and largely crystalline hafnia", "design": {"dopant": "In", "codopant": "Ti", "share": 50}, "added_cations_1e14_per_cm2": {"In": 3.63, "Ti": 3.63}, "method": "Learned potentials made this structure. NEP89 quenched the two films, and PET-MAD relaxed them, and then, with every mass set to 25 u, melted the middle of the stack at 5000 K, held it at 3200 K for 4.5 ps, cooled it to 1400 K in 9 ps and then to 100 K, and relaxed it. r²SCAN at 500 eV (PAW, Γ point, dipole correction) then relaxed it for up to 12 steps, towards 0.12 eV/Å. Atoms tagged 0 stayed where the potentials put them, and those tagged 2 moved as one body. The undoped stacks' and crystalline oxides' values were calculated beforehand in the DFT code, with the same PAW files. A threshold shift is the vacuum step of a blank, which is the same stack with a layer of HfO₂, less this stack's.", "check_against_measurements": "This method missed its check: for six elements, differences between mean shifts were 0.32 V off, where 0.25 was allowed and predicting no change gives 0.44. That supports a large change's direction, and not its size. The other quantities are unchecked. No measured shift was compared for In. Measured with Ti alone, in other stacks: about +0.25 V for 1 nm of its oxide (Maeng et al., Applied Physics Letters 96, 082905, 2010).", "limits": "There is no silicon channel, gate metal or fixed charge, and the layer was put at the interface by hand. The potentials have no explicit long-range electrostatics. PET-MAD's energies favour large dipoles more than r²SCAN's do, so it probably exaggerates differences between layers. The slab's free faces can set its gap. The melt's height is fixed by an assumed volume for each oxide, which the added thickness mostly repeats.", "note": "This is one small glass. Its step scatters from glass to glass by 0.6 to 1.2 V, depending on the layer, so only the mean of many is a prediction. A state's shares are as the DFT code divides it among the atoms, and another division would give other shares.", "zero_of_the_shifts": "The blank only adds HfO₂ to HfO₂, which should shift nothing, yet its vacuum step lies 0.26 ± 0.05 V from that of the stack with no layer, for an unknown cause. So the zero of these shifts is unsure by about that much, and those from the blank were mostly more negative than the measured ones. This layer's mean shift is negative from the blank and positive from the stack with no layer, so the calculation doesn't show which way it moves a threshold.", "threshold_shift_of_all_cells_V": {"mean": -0.048, "standard_error": 0.059, "cells": 126, "mean_from_the_stack_with_no_layer": 0.223}, "r2SCAN": {"vacuum_step_hafnia_less_silica_eV": -1.222, "slab_gap_eV": 3.117, "highest_filled_state_shares": {"O": 0.92, "Si": 0.0, "Hf": 0.03, "In": 0.01, "Ti": 0.04}, "lowest_empty_state_shares": {"O": 0.2, "Si": 0.0, "Hf": 0.04, "In": 0.01, "Ti": 0.75}, "threshold_shift_V": -0.362, "largest_force_left_eV_per_angstrom": 0.119, "dopants": {"In": {"effective_coordination_number": 4.76, "oxygen_bond_angstrom": 2.128, "share_of_its_oxygens_on_Si": 0.56, "share_of_its_oxygens_on_Hf": 0.33}, "Ti": {"effective_coordination_number": 4.42, "oxygen_bond_angstrom": 1.898, "share_of_its_oxygens_on_Si": 0.19, "share_of_its_oxygens_on_Hf": 0.62}}, "Si_O_Si_bridges": 43, "oxygens_on_one_Si": 11, "O_O_bonds": 0}, "structure_from_the_learned_potentials": {"cell_angstrom": [10.5, 10.5, 29.0], "elements": "O O Si O O O O Si O O O Si O O O Si O Si Si O O O O O O O Si O Si Si O O O Si O O Si O Si O Si O O O O Si O O Si O Si O O O O Si O O Si O O Si Si O O Si Si O Si Si O O O Hf O Hf O Hf Hf Hf Hf Hf O O O O O Hf O O O O O O O Hf O Hf O Hf O Hf O O Hf O Hf O Hf O O O Hf O O O O Hf O O O O O Hf O Hf Hf O O O Hf O Hf O O O O Hf O Hf O O O O O In In In O O Ti O O O O In O Ti O O O O O Ti O Ti", "tags": "0111011001111001111101001101100101010000011001100000110001111011000011011112221212222212111212112221222111221211112221221212112112111111222221211111111111111111111111", "positions_angstrom": [[8.967, 6.445, 8.279], [9.503, 9.912, 14.316], [2.5, 2.523, 11.541], [5.03, 6.64, 9.95], [9.405, 0.626, 8.165], [6.845, 9.541, 14.978], [8.084, 4.141, 12.624], [9.169, 3.607, 6.41], [5.308, 5.463, 5.451], [5.634, 3.745, 14.564], [7.795, 9.245, 12.635], [7.526, 7.834, 11.952], [3.685, 9.14, 13.556], [7.286, 8.563, 8.043], [1.901, 3.538, 7.692], [1.708, 10.144, 10.964], [8.266, 0.125, 10.443], [2.033, 4.319, 9.089], [9.544, 10.326, 9.533], [2.734, 9.606, 9.822], [4.008, 9.13, 7.532], [3.608, 4.718, 9.227], [6.119, 5.39, 7.884], [0.86, 5.498, 8.952], [7.592, 1.138, 12.891], [0.138, 5.208, 12.665], [3.455, 10.267, 8.527], [9.233, 5.043, 10.435], [2.567, 8.182, 12.955], [6.698, 5.622, 6.332], [3.082, 10.198, 5.37], [0.355, 0.219, 10.333], [2.336, 0.606, 7.703], [7.913, 10.348, 14.018], [7.866, 4.524, 5.985], [2.279, 0.937, 11.702], [9.377, 0.523, 6.538], [7.292, 7.122, 5.976], [1.704, 3.716, 6.089], [3.676, 7.601, 5.236], [1.979, 0.696, 6.108], [1.457, 8.969, 12.052], [5.927, 7.55, 12.273], [3.804, 6.419, 7.416], [4.608, 0.813, 9.05], [4.811, 4.957, 13.888], [6.59, 2.122, 10.484], [8.884, 2.026, 6.086], [8.414, 7.812, 8.953], [9.402, 3.874, 7.995], [4.685, 5.792, 8.607], [0.396, 0.261, 5.961], [1.724, 3.319, 10.337], [4.084, 2.532, 11.146], [2.661, 4.949, 5.526], [9.754, 5.168, 8.9], [0.123, 4.007, 5.728], [8.587, 6.734, 12.518], [7.143, 0.808, 11.349], [4.998, 5.162, 12.282], [7.66, 7.668, 10.362], [7.172, 8.71, 6.409], [9.089, 5.218, 12.051], [2.493, 1.84, 18.064], [8.358, 9.813, 6.04], [4.127, 9.036, 5.915], [3.829, 6.07, 5.833], [2.122, 2.226, 5.532], [4.781, 6.603, 11.55], [5.083, 1.455, 10.472], [5.762, 9.239, 5.743], [9.698, 8.755, 9.174], [3.955, 7.958, 16.213], [5.707, 0.49, 19.612], [7.442, 6.981, 19.914], [3.986, 9.412, 22.229], [0.485, 5.531, 23.709], [2.234, 1.576, 23.332], [2.73, 6.297, 15.922], [7.482, 4.168, 22.239], [5.798, 5.821, 19.662], [2.235, 6.828, 23.337], [9.225, 5.578, 21.758], [7.487, 7.976, 23.764], [9.222, 0.328, 21.746], [0.484, 7.974, 23.76], [6.307, 6.804, 17.576], [0.484, 4.165, 22.234], [0.569, 6.976, 19.858], [0.548, 2.143, 16.525], [9.814, 4.594, 17.908], [5.737, 8.298, 21.948], [7.607, 4.223, 16.388], [2.233, 5.577, 21.754], [2.066, 7.013, 17.811], [0.467, 8.458, 18.342], [7.482, 2.723, 23.762], [7.484, 9.414, 22.229], [9.231, 3.052, 21.946], [9.39, 5.772, 19.621], [9.233, 8.298, 21.945], [0.483, 9.413, 22.231], [7.479, 0.281, 23.704], [0.473, 4.475, 20.161], [7.546, 8.387, 18.459], [0.396, 9.704, 20.028], [9.23, 1.577, 23.332], [5.732, 3.051, 21.948], [2.304, 0.561, 19.637], [5.736, 5.58, 21.756], [2.138, 4.238, 18.213], [2.274, 9.599, 18.23], [7.419, 3.04, 18.392], [4.053, 1.727, 19.986], [3.986, 0.278, 23.702], [2.236, 3.048, 21.943], [0.484, 2.721, 23.755], [9.218, 0.649, 19.652], [5.731, 0.328, 21.744], [3.985, 7.973, 23.76], [7.645, 4.404, 19.959], [2.234, 8.298, 21.945], [7.417, 1.667, 19.924], [5.736, 6.827, 23.342], [9.248, 7.275, 18.15], [3.974, 3.134, 18.499], [5.732, 1.574, 23.332], [9.069, 6.514, 15.426], [3.984, 4.452, 20.094], [0.476, 0.281, 23.702], [3.908, 8.458, 18.191], [4.089, 6.918, 19.478], [2.154, 5.703, 19.593], [9.06, 9.867, 18.049], [4.013, 9.68, 20.069], [4.143, 5.082, 16.694], [7.481, 5.531, 23.72], [9.233, 6.828, 23.341], [3.981, 2.72, 23.762], [3.984, 4.165, 22.236], [2.231, 0.326, 21.749], [9.132, 2.048, 18.101], [3.984, 5.53, 23.711], [0.379, 9.053, 16.404], [5.707, 1.918, 18.047], [9.832, 0.488, 16.218], [10.25, 8.028, 14.708], [7.64, 3.014, 14.252], [5.79, 4.385, 18.24], [9.853, 3.7, 14.665], [5.967, 5.355, 16.463], [0.541, 1.7, 19.642], [1.719, 7.458, 14.182], [5.732, 9.444, 18.146], [5.562, 6.241, 14.736], [5.27, 8.413, 14.555], [0.964, 5.282, 15.648], [9.535, 4.946, 16.068], [3.21, 5.128, 14.237], [7.489, 9.652, 20.082], [1.989, 3.123, 12.95], [5.615, 0.161, 11.378], [8.108, 1.207, 15.21], [0.991, 4.304, 13.941], [3.303, 7.111, 11.954], [0.683, 2.878, 18.115]]}, "structure_after_r2SCAN": {"cell_angstrom": [10.5, 10.5, 29.0], "elements": "O O Si O O O O Si O O O Si O O O Si O Si Si O O O O O O O Si O Si Si O O O Si O O Si O Si O Si O O O O Si O O Si O Si O O O O Si O O Si O O Si Si O O Si Si O Si Si O O O Hf O Hf O Hf Hf Hf Hf Hf O O O O O Hf O O O O O O O Hf O Hf O Hf O Hf O O Hf O Hf O Hf O O O Hf O O O O Hf O O O O O Hf O Hf Hf O O O Hf O Hf O O O O Hf O Hf O O O O O In In In O O Ti O O O O In O Ti O O O O O Ti O Ti", "tags": "0111011001111001111101001101100101010000011001100000110001111011000011011112221212222212111212112221222111221211112221221212112112111111222221211111111111111111111111", "positions_angstrom": [[8.967, 6.445, 8.279], [9.724, 9.779, 14.229], [2.574, 2.485, 11.483], [5.109, 6.652, 9.912], [9.405, 0.626, 8.165], [7.056, 9.487, 14.954], [8.321, 4.074, 12.649], [9.169, 3.607, 6.41], [5.308, 5.463, 5.451], [5.899, 3.665, 14.472], [7.933, 9.185, 12.616], [7.654, 7.779, 11.95], [3.873, 9.118, 13.485], [7.286, 8.563, 8.043], [1.901, 3.538, 7.692], [1.75, 10.094, 10.964], [8.288, 0.061, 10.423], [2.031, 4.322, 9.086], [9.574, 10.302, 9.519], [2.748, 9.563, 9.8], [4.008, 9.13, 7.532], [3.597, 4.749, 9.247], [6.119, 5.39, 7.884], [0.86, 5.498, 8.952], [7.724, 1.066, 12.871], [0.326, 5.233, 12.602], [3.455, 10.267, 8.527], [9.282, 5.012, 10.434], [2.76, 8.145, 12.912], [6.698, 5.622, 6.332], [3.082, 10.198, 5.37], [0.372, 0.148, 10.366], [2.336, 0.606, 7.703], [8.13, 10.269, 13.987], [7.866, 4.524, 5.985], [2.342, 0.904, 11.65], [9.377, 0.523, 6.538], [7.292, 7.122, 5.976], [1.704, 3.716, 6.089], [3.676, 7.601, 5.236], [1.979, 0.696, 6.108], [1.585, 8.919, 12.07], [6.051, 7.507, 12.268], [3.804, 6.419, 7.416], [4.608, 0.813, 9.05], [5.062, 4.86, 13.787], [6.659, 2.089, 10.479], [8.884, 2.026, 6.086], [8.414, 7.812, 8.953], [9.402, 3.874, 7.995], [4.685, 5.792, 8.607], [0.396, 0.261, 5.961], [1.757, 3.289, 10.316], [4.154, 2.521, 11.107], [2.661, 4.949, 5.526], [9.754, 5.168, 8.9], [0.123, 4.007, 5.728], [8.722, 6.691, 12.498], [7.2, 0.776, 11.344], [5.193, 5.1, 12.18], [7.709, 7.628, 10.364], [7.172, 8.71, 6.409], [9.26, 5.189, 12.047], [2.916, 1.686, 17.896], [8.358, 9.813, 6.04], [4.127, 9.036, 5.915], [3.829, 6.07, 5.833], [2.122, 2.226, 5.532], [4.924, 6.557, 11.508], [5.149, 1.431, 10.456], [5.762, 9.239, 5.743], [9.714, 8.74, 9.131], [4.275, 7.855, 16.096], [6.152, 0.356, 19.447], [7.862, 6.836, 19.753], [4.439, 9.266, 22.066], [0.938, 5.385, 23.546], [2.686, 1.429, 23.169], [3.062, 6.197, 15.82], [7.935, 4.022, 22.076], [6.234, 5.66, 19.502], [2.688, 6.682, 23.174], [9.677, 5.432, 21.594], [7.939, 7.83, 23.6], [9.675, 0.181, 21.582], [0.937, 7.827, 23.596], [6.704, 6.66, 17.414], [0.937, 4.019, 22.071], [0.991, 6.832, 19.719], [0.975, 2.006, 16.317], [10.113, 4.418, 17.796], [6.19, 8.151, 21.785], [7.95, 4.073, 16.214], [2.686, 5.431, 21.59], [2.474, 6.868, 17.71], [0.894, 8.313, 18.195], [7.935, 2.577, 23.598], [7.937, 9.268, 22.066], [9.684, 2.905, 21.782], [9.81, 5.637, 19.481], [9.686, 8.152, 21.782], [0.936, 9.267, 22.067], [7.932, 0.135, 23.54], [0.908, 4.332, 19.998], [7.968, 8.232, 18.299], [0.821, 9.558, 19.872], [9.683, 1.431, 23.168], [6.185, 2.905, 21.784], [2.738, 0.422, 19.48], [6.188, 5.434, 21.592], [2.534, 4.087, 18.043], [2.698, 9.45, 18.096], [7.865, 2.9, 18.237], [4.488, 1.583, 19.805], [4.438, 0.132, 23.539], [2.689, 2.902, 21.779], [0.937, 2.575, 23.591], [9.645, 0.488, 19.491], [6.184, 0.182, 21.58], [4.438, 7.826, 23.596], [8.057, 4.259, 19.814], [2.687, 8.152, 21.782], [7.861, 1.533, 19.76], [6.189, 6.681, 23.178], [9.677, 7.116, 18.0], [4.404, 2.99, 18.319], [6.185, 1.428, 23.169], [9.298, 6.424, 15.309], [4.415, 4.293, 19.918], [0.929, 0.134, 23.539], [4.34, 8.32, 18.085], [4.529, 6.767, 19.335], [2.574, 5.544, 19.441], [9.47, 9.707, 17.893], [4.452, 9.541, 19.912], [4.496, 4.98, 16.609], [7.934, 5.385, 23.556], [9.686, 6.682, 23.178], [4.434, 2.574, 23.598], [4.437, 4.018, 22.073], [2.684, 0.179, 21.586], [9.558, 1.855, 17.908], [4.437, 5.384, 23.548], [0.771, 8.933, 16.257], [6.156, 1.772, 17.888], [10.192, 0.377, 16.084], [10.515, 7.917, 14.614], [7.909, 2.907, 14.236], [6.217, 4.231, 18.07], [10.164, 3.635, 14.597], [6.3, 5.228, 16.308], [0.969, 1.549, 19.466], [1.989, 7.343, 14.129], [6.159, 9.294, 18.012], [5.793, 6.153, 14.621], [5.495, 8.367, 14.424], [1.239, 5.251, 15.593], [9.839, 4.882, 15.985], [3.467, 4.998, 14.16], [7.938, 9.508, 19.921], [2.133, 3.07, 12.913], [5.67, 0.143, 11.378], [8.425, 1.102, 15.147], [1.228, 4.316, 13.864], [3.449, 7.05, 11.916], [1.128, 2.698, 17.922]]}, "run_times": ["melt and quench of 2 cells with the learned potential PET-MAD, 64 runs (166 atoms): 2,006 to 6,057 s each on 4 vCPUs (AMD EPYC, Intel Xeon).", "r²SCAN relaxation, 127 runs (166 atoms): 87 to 971 s each on 16 vCPUs (AMD EPYC, Intel Xeon).", "HSE06 single point, 4 runs (166 atoms): 554 to 1,938 s each on 16 vCPUs (AMD EPYC, Intel Xeon)."]}